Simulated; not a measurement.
{"formula": "Mn5Si3", "space_group": "P6_3/mcm", "property": "relaxed structure and ground state", "method": {"name": "PBEsol", "program": "VASP 6.6.1", "in_general": "The crystal is relaxed with density functional theory in VASP, a plane-wave PAW code, using PBEsol, a GGA functional, with spin. DFT starts from a learned potential's guess (PET-MAD or PET-OMat) where that lies near the starting structure, and from the starting structure too where the guess goes far. A few collinear magnetic orders are tried wherever a moment survives, and the relaxation keeps the starting symmetry unless such an order lowers it. All this is at 0 K, for perfectly ordered crystals, without zero-point energy, spin–orbit coupling, a Hubbard U or long-range dispersion forces. VASP gives the energies, forces and stresses, and our own optimiser moves the atoms and the cell, with the stress corrected for the finite cutoff."}, "structure": {"cell": {"a": 6.686, "c": 4.569}, "sites": [["Mn", "4d", "1/3", "2/3", 0], ["Mn", "6g", 0.236, 0, 0.25], ["Si", "6g", 0.6051, 0, 0.25]], "relaxed_in": "PBEsol", "starting_structure": "a measured one from the Crystallography Open Database", "before_relaxation": {"space_group": "P6_3/mcm", "cell": {"a": 6.91, "c": 4.814}, "sites": [["Mn", "4d", "1/3", "2/3", 0], ["Mn", "6g", 0.2358, 0, 0.25], ["Si", "6g", 0.5992, 0, 0.25]]}}, "values": {"volume_Å3_per_atom": 11.05, "density_g_per_cm3": 6.74, "formation_energy_eV_per_atom": -0.368, "band_gap_eV": 0.0, "magnetic_order": "antiferromagnetic", "net_spin_moment_μB_per_formula_unit": 0.0, "largest_atomic_spin_moment_μB": 1.76}, "measured": ["Measured at an unlisted temperature: a = 6.910 Å and c = 4.814 Å (Acta Chemica Scandinavica, 1960; COD 9016260). The relaxed volume is 11.1% smaller. In the measured cell, the relaxed fractional coordinates put every atom within 0.05 Å of its measured place."], "notes_on_the_results": {"notes": ["Relaxed Mn₅Si₃: space group P6_3/mcm, 16 atoms in the primitive cell, 11.05 Å³ per atom, 6.74 g/cm³", "Neighbours: Mn1 has 8 Mn (2 at 2.28 and 6 at 2.85 Å) and 6 Si at 2.35 Å. Mn2 has 5 Si (2 at 2.30, 1 at 2.47 and 2 at 2.52 Å) and 10 Mn (2 at 2.73, 4 at 2.78 and 4 at 2.85 Å). Si has 9 Mn at 2.30 to 2.52 Å and 2 Si at 2.68 Å.", "Formation energy: −0.368 eV per atom, from α-Mn (space group I-43m, taken as ferrimagnetic, unlike the real metal) and Si (space group Fd-3m).", "Magnetism: undecided, since the lowest states are too close to rank with confidence. One has a net moment of 0.3 μB per formula unit, and the results here are for another, which is antiferromagnetic, with no net moment. Spins are opposed in 2/3 of the Mn2–Mn2 pairs at 2.73 Å and in 2/3 at 2.78 Å. The spins form alternating (100) layers, 1.4 to 3.1 Å apart. The moments within atomic spheres, whose radii are about 0.4 of each atom's shortest bond and so grow with it, are Mn1 ±0.09; Mn2 ±1.76 and ±0.81 μB.", "This is the lowest state found from 20 collinear starts. On the structure relaxed from parallel spins, rougher runs with fewer k-points give the states these energies in meV per magnetic atom, by the share of Mn2–Mn2 pairs that are opposed: this order (2/3 at 2.73 Å, 2/3 at 2.76 Å and 2/3 at 4.17 Å), −7.1; 2/3 at 2.73 Å, 2/3 at 2.76 Å and none at 4.17 Å (0.7 to 1.1 μB on Mn), −6.8; no moments, 0. With each relaxed and with the full k-points, this state lies 11.8 meV per magnetic atom below the state without moments. The atoms that count as magnetic here are 3/5 of the Mn.", "This order strains the crystal by up to 0.2% and shifts atoms by up to 0.03 Å, which is averaged out in the structure above.", "Band gap (PBEsol): none, so it is a metal. The density of states at the Fermi level, averaged over about 0.1 eV, is 1.19 per eV per atom."]}, "run_times": {"this_calculation": ["VASP, PBEsol single point, 26 runs: from 52 s (16 atoms, 175 k-points, light settings) to 35 min (16 atoms, 175 k-points, spin-polarised, light settings) on 32 vCPUs, summing to 2.8 h.", "The learned potential PET-OMat, finite-difference Hessian to precondition DFT's relaxation, 13 runs: from 7 s to 21 s (both of those: 16 atoms) on 4 vCPUs, summing to 2.4 min.", "VASP, PBEsol relaxation, 13 runs: from 3.4 min (16 atoms, 324 k-points, 3 steps) to 93 min (16 atoms, 175 k-points, spin-polarised, 13 steps) on 32 vCPUs, summing to 6.0 h.", "VASP, PBEsol single point with band energies (32 atoms, 162 k-points, bands at 90 k-points, spin-polarised): 46 min on 32 vCPUs (AMD EPYC).", "Together these used 307 vCPU-hours."]}}